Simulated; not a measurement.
{"step": "Al(CH3)2* + MoO2Br2* → Al(CH3)2Br* + MoO2Br*", "face": "Mo(321)", "about": "Part of a network of reactions for the thermal atomic layer deposition of Mo on itself. The slab was cut from the crystal at rev-vdW-DF2's lattice (a = 3.149 Å), and is 8.2 Å thick, with its lowest 45% of atoms held. It has narrow (110) terraces, between close-packed steps. In rev-vdW-DF2's tests of this slab with Cl, CO and an adatom, a finer k-mesh than the energies' moved an energy of adsorption by up to 0.02 eV (0.9%), a wider cell (where the site was the same) by 0.010 eV (0.5%), and more held layers by 0.007 eV (0.4%), where the percentages are of those energies' mean size.", "method": "Plane-wave PAW DFT in our DFT code. rev-vdW-DF2 made the structures and vibrations, from starts that learned potentials proposed, and r²SCAN+rVV10, optB88-vdW and RPBE are single points on those structures. optB88-vdW is close kin to rev-vdW-DF2, so their agreement shows little, and RPBE has no dispersion, so it binds large fragments too weakly. A star marks what is adsorbed. Each fragment is alone in its cell on a clean face, where a film that grows is crowded and rough. Energies are electronic, with no zero-point energy unless they say so. The slab is Mo66, with its lowest 30 atoms held, in a cell of 1.11 nm² by 25 Å, with a dipole correction. Its k-mesh is 2×2 shifted for structures and 3×3 for energies, which are extrapolated from a Gaussian smearing of 0.2 eV. Each energy had a search for lower electronic states. rev-vdW-DF2's also tested for a magnet, and the other methods have spin only where it found one. Reactants and products are each at their lowest found, and apart, from runs that aren't among those timed here. For a metal complex that any cycle doses, a whole silane, H2, O2, O3 and N2O, that is only among the forms in which it lands from the gas.", "search": "The learned potential PET-MAD began 36 scans and 80 guesses with the bonds half made, and refined the lowest.", "known_errors": ["Against 9 binding energies of H, O and small molecules on Ru, Rh and Ir, derived from measurements, the mean absolute error was 0.33 eV (29% of the mean size) in rev-vdW-DF2, 0.49 (43%) in r²SCAN+rVV10, 0.33 (29%) in optB88-vdW and 0.29 (25%) in RPBE. In rev-vdW-DF2, all of them were too strong. RPBE's error is mostly that of NH₃ and two alkanes, which it binds too weakly or not at all. In rev-vdW-DF2, 7 differences between them of over 0.2 eV (0.61 on average) were 25% off, and 100% had the right sign. So rev-vdW-DF2 missed our pass mark (0.2 eV and 25%, with differences under 50% off and 85% right in sign). Trends between faces are barely tested. No measured case had a halogen, a precursor or a large ligand, or was on Mo or a compound.", "In all 26 whole reactions that were checked against tabulated enthalpies (of metal halides, carbonyls and RuO₄), all four methods put the way from the gaseous precursor to the film too far uphill, by a mean 1.6 to 1.9 eV a molecule (47% to 57% of the mean size). Their spread doesn't show this error, and how it's shared among the steps is unknown.", "A random 162 steps were searched again on PET-MAD alone, about three times as hard and from another seed. In rev-vdW-DF2 its top was over 0.1 eV lower (about 14% of a typical barrier) in 24, and that much higher in 11. Only 10 of the lower ones were converged saddles that lead to the products, and those were at most 0.5 eV lower.", "As a test of the program alone, VASP made r²SCAN+rVV10 single points on the same structures for 1099 steps of smaller fragments without spin. Its barriers differed from our DFT code's by a mean 0.004 eV (0.6% of their mean size), and by at most 0.03."], "outcome": "Its barrier is unknown, which doesn't show that the step is slow. The search with the potential found no path from these reactants to these products.", "reaction_energy_eV": {"rev-vdW-DF2": 0.06, "r²SCAN+rVV10": 0.1, "optB88-vdW": 0.05, "RPBE": 0.27, "range": "0.22 eV, 183% of their mean size (0.05 eV without RPBE)", "signs": "agree"}, "run_times": ["a search for a fragment's poses with the learned potential PET-MAD (75 atoms): 418 s on 16 vCPUs (AMD EPYC).", "a search for a step's saddles with the learned potential PET-MAD (80 atoms): 1,617 s on 16 vCPUs (Intel Xeon)."]}